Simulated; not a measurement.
{"formula": "C7H4BrNO3", "space_group": "P2_1/c", "property": "relaxed structure and formation energy", "method": {"name": "r²SCAN+rVV10", "program": "dft", "known_error": "On molecular and organic crystals with hydrogen in our tests, none with a Hubbard U, it put 14 formation energies 0.1 eV per atom below their measured enthalpies, and made volumes 5% too small, on average. Its competing phases and elements may have used any of our builds. Put on one zero, their energies agreed within 0.13 meV per atom in nine of ten, but about one magnetic run in fifty ended in another state."}, "notes": ["The hull is built from a list of measured and predicted phases of these elements, in the same method. Most of those were relaxed by a learned potential and then loosely by DFT, which in a few left the potential's cell as it was.", "The formation energy leaves out zero-point energy, which matters with so much hydrogen.", "The cohesive energy is relative to free atoms, and not to free molecules.", "An organic compound can lie far above the hull and still keep, since its bonds change only over high barriers.", "The groups are judged by their atoms' distances, and leave out bonds to metals.", "A label such as C1 counts that element's sites, in the structure's order.", "The formation energy is relative to graphite, H₂ molecules, O₂ molecules, N₂ molecules and solid Br₂.", "Our list of phases has no other structure of this formula, so none was compared.", "In a crystal of molecules, the gap in r²SCAN+rVV10 was typically 35 to 45% narrower than by G₀W₀ in our tests."], "structure": {"cell": {"a": 7.877, "b": 6.18, "c": 14.827, "beta": 91.62}, "sites": [["C", "4e", 0.1179, 0.2549, 0.4231], ["C", "4e", 0.1369, 0.2256, 0.3314], ["C", "4e", 0.1519, 0.1437, 0.5827], ["C", "4e", 0.1848, 0.1069, 0.4861], ["C", "4e", 0.2271, 0.0483, 0.3013], ["C", "4e", 0.2776, 0.571, 0.9562], ["C", "4e", 0.2994, 0.5946, 0.8636], ["H", "4e", 0.0482, 0.1071, 0.9476], ["H", "4e", 0.0817, 0.1611, 0.7832], ["H", "4e", 0.2101, 0.0276, 0.6305], ["H", "4e", 0.2448, 0.0209, 0.2301], ["O", "4e", 0.0655, 0.2073, 0.1089], ["O", "4e", 0.3469, 0.6425, 0.2572], ["O", "4e", 0.4665, 0.1817, 0.134], ["N", "4e", 0.3998, 0.7295, 0.3266], ["Br", "4e", 0.3523, 0.7145, 0.5388]], "relaxed_in": "r²SCAN+rVV10", "before_relaxation": {"source": "a measured one from the Crystallography Open Database", "space_group": "P2_1/c", "cell": {"a": 8.158, "b": 6.308, "c": 15.054, "beta": 91.6}, "sites": [["C", "4e", 0.1215, 0.2478, 0.4213], ["C", "4e", 0.1379, 0.2169, 0.3308], ["C", "4e", 0.1603, 0.1456, 0.5782], ["C", "4e", 0.1875, 0.1054, 0.4825], ["C", "4e", 0.2233, 0.0454, 0.3021], ["C", "4e", 0.2746, 0.5689, 0.953], ["C", "4e", 0.2927, 0.594, 0.8624], ["H", "4e", 0.0652, 0.134, 0.9413], ["H", "4e", 0.0912, 0.1881, 0.7902], ["H", "4e", 0.209, 0.0545, 0.6197], ["H", "4e", 0.2347, 0.0227, 0.2416], ["O", "4e", 0.0782, 0.2094, 0.1049], ["O", "4e", 0.3275, 0.6401, 0.2612], ["O", "4e", 0.482, 0.1829, 0.1392], ["N", "4e", 0.3859, 0.7271, 0.326], ["Br", "4e", 0.3534, 0.7248, 0.5345]]}}, "values": {"formation_energy_eV_per_atom": -0.095, "energy_above_hull_meV_per_atom": 519, "cohesive_energy_eV_per_atom": 4.98, "band_gap_eV": 2.55, "gap_is_direct": false, "least_direct_gap_eV": 2.59, "density_g_per_cm3": 2.12, "volume_Å3_per_atom": 11.27, "magnetic_order": "none", "covalent_groups_of_non_metals_per_formula_unit": {"C7H4BrNO3": 1}, "dimensions_of_bonding": 0, "is_polar": false, "nearest_neighbours_Å": {"C–H": 1.08, "C–O": 1.22, "O–N": 1.22, "C–C": 1.38, "C–Br": 1.89}, "neighbours": {"C1, C2 and C5": "1 H at 1.08 Å and 2 C at 1.38 to 1.40 Å (C–C–C 119 to 121°)", "C3": "1 H at 1.10 Å, 1 O at 1.22 Å and 1 C at 1.48 Å (O–C–C 123°)", "C4": "3 C (2 at 1.40 and 1 at 1.48 Å)", "C6": "2 C at 1.40 Å (118° apart) and 1 Br at 1.89 Å", "C7": "2 C at 1.39 and 1.40 Å and 1 N at 1.46 Å", "H1, H2, H3 and H4": "1 C at 1.08 to 1.10 Å", "O1": "1 C at 1.22 Å", "O2 and O3": "1 N at 1.22 to 1.23 Å", "N": "2 O at 1.22 and 1.23 Å (124° apart) and 1 C at 1.46 Å", "Br": "1 C at 1.89 Å"}, "lowest_mixture_of_other_formulas": [{"formula": "NH4Br", "space_group": "P-43m", "share_of_atoms": 0.375, "formation_energy_eV_per_atom": -0.6, "structure_is_from": "the Materials Project"}, {"formula": "C", "share_of_atoms": 0.344}, {"formula": "CO2", "space_group": "Pa-3", "share_of_atoms": 0.281, "formation_energy_eV_per_atom": -1.384, "structure_is_from": "the Materials Project"}], "energy_above_that_mixture_meV_per_atom": 519}, "measured": ["Measured at an unlisted temperature: a = 8.158 Å, b = 6.308 Å, c = 15.054 Å and β = 91.60° (Singh et al., Acta Crystallographica E, 2009; COD 2223954). The relaxed volume is 6.8% smaller. In the measured cell, the relaxed fractional coordinates put every atom but H within 0.18 Å of its measured place, and every H within 0.24 Å. A measured place of H is often rough, above all where it was found with X-rays, which hardly see H and put it too near the atom that it is bonded to."], "notes_on_the_results": {"notes": ["DFT reaches this structure both by itself and after a learned potential has taken the relaxation's first steps. No distortion of lower symmetry was looked for, except any that an order of spins or orbitals brings, so the crystal may be unstable against one.", "Its volume ends 7% smaller than in the measured structure from which it began. The calculation leaves out thermal and zero-point expansion.", "The strongest bonds, judged by their lengths, form separate C₇H₄O₃NBr groups, and the shortest contact between those is H–H at 2.19 Å. Between atoms other than H it is C–O at 2.79 Å.", "No moments survive from a start with parallel spins.", "The band gap is indirect, from Γ to the zone-boundary point k = (0.5, 0.5, 0). The least direct gap lies at a point near k = (0.5, 0.4, 0). Here k is in the reciprocal axes of the conventional cell."]}, "run_times": {"relaxation_and_ground_state": ["The learned potential PET-MAD, first guess at the structure, which DFT may not use (64 atoms): 37 s on 4 vCPUs (AMD EPYC).", "r²SCAN+rVV10 single point, 2 runs (64 atoms, spin-polarised): 8 s (12 k-points) and 10 s (18 k-points) on 16 vCPUs (AMD EPYC).", "r²SCAN+rVV10 relaxation, 3 runs (64 atoms): from 22 s (8 k-points, 12 steps) to 42 s (60 k-points, 2 steps) on 16 vCPUs (Intel Xeon), summing to 99 s.", "r²SCAN+rVV10 single point with band energies, 2 runs (64 atoms, 18 k-points): 29 s (bands at 45 k-points) and 42 s (bands at 44 k-points) on 16 vCPUs (Intel Xeon).", "Together these used 53 vCPU-minutes."]}}